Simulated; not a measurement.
{"formula": "MnAsS", "space_group": "Pmn2_1", "property": "Bader charges", "method": {"name": "r²SCAN, with Bader's analysis of the density", "program": "our DFT code", "known_error": "In our tests on over 100 crystals, our DFT code's and VASP's mean charges of an element differed by 0.01 e in the median, and by about 0.3 e at most, in perchlorates, where our DFT code's match a calculation with all the electrons."}, "notes": ["A Bader charge is not an oxidation state: in a salt it's usually smaller, and in an alloy it also counts how the atoms share the space.", "Our own script averages the atoms' charges, and gives any maximum of the density on a bond between two like atoms of a non-metal or metalloid to those atoms.", "Electrons between the atoms, as in an electride, count as an atom's unless the density has a maximum there.", "The remaining notes are on the crystal's structure and ground state.", "r²SCAN can give a metal moments that are too large, or that the real one lacks, and can choose the wrong order.", "r²SCAN's large moments on Mn made several metals' volumes over 5% too large in our tests."], "caution": "The crystal's structure or ground state is in some doubt; see the notes after the results.", "values": {"mean_charges_e": {"Mn": 1.09, "As": -0.2, "S": -0.89}, "mean_basin_volumes_Å3": {"Mn": 11.4, "As": 22.5, "S": 22.4}}, "structure": {"cell": {"a": 3.696, "b": 4.997, "c": 6.098}, "sites": [["Mn", "2a", 0, 0.2307, 0], ["As", "2a", 0, 0.4391, 0.3862], ["S", "2a", 0, 0.0742, 0.615]], "relaxed_in": "r²SCAN", "starting_structure": "a calculated one from the Alexandria database"}, "ground_state": {"method": "r²SCAN", "program": "our DFT code", "energy_above_hull_meV_per_atom": 219, "magnetic_order": "antiferromagnetic"}, "notes_on_the_results": {"notes": ["The remaining notes are on the crystal's structure and ground state.", "The crystal's relaxation moved far from the starting structure.", "Another structure of this formula, one built by analogy with a form of CoAsS, in space group Pca2_1, lies 10 meV per atom below the crystal."]}, "run_times": {"this_property": ["Our DFT code, r²SCAN single point with Bader charges (12 atoms, 384 k-points, spin-polarised): 62 s on 16 vCPUs (AMD EPYC)."]}}